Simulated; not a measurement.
{"formula": "LiSr2TaN3F", "space_group": "Pbca", "property": "orbital make-up of the electronic states", "method": {"name": "r²SCAN, with Löwdin's projections of the states", "program": "our DFT code", "known_error": "In our tests on 61 crystals, our DFT code and VASP agreed within 0.05 eV on a centre and 1 point on a share nine times in ten, but another choice of orbitals often changes a share by 10 to 60% of itself, and typically moves a centre by 0.1 eV, or by 0.3 for an early metal's d and 0.7 for a metal's p."}, "notes": ["Our DFT code projects the states on free atoms' orbitals, made orthogonal by Löwdin's method, and our own script averages over energy, so counts and shares are approximate.", "A shell's centre is the mean energy of the middle 80% of its filled states, over all its element's atoms, and its marks are the means around their 10% and 90% points. Its count includes its share of the bonds, so a formally empty shell has one too.", "What a shell has below the lowest energy that is counted, as in the 2s bands of N, O and F, is left out, so its count can be short.", "Energies are from the valence-band top, and states are counted down to −12 eV. A shell may have gaps between its marks, so its centre is a mean and needn't be a level. Weight in a distant band can pull a mark far out, and the centre too.", "The shares of the highest filled and the lowest empty state are means over any states that are degenerate with them. Those within 0.3 eV can differ, since a flatter band nearby can outweigh that state.", "The rest of the states lies in shells that aren't named, such as most elements' outer s, or in no orbital, as between the atoms. Most metals' empty p shells aren't projected on, so their neighbours' counts and shares take in part of that weight.", "The empty d shell of Sr is projected on for the shares, and not for the counts.", "The d shell of Sr is wide enough to take in part of the neighbours' states, so its weight in the filled states can be too high.", "These states are calculated without spin–orbit coupling, which would split Ta 5d.", "The remaining notes are on the crystal's structure and ground state.", "The gap in r²SCAN is typically 20 to 30% too narrow, by our tests."], "values": {"filled_shells": {"Ta 5d": {"electrons_per_atom": 3.1, "centre_eV": -2.54, "lower_mark_eV": -5.1, "upper_mark_eV": -1.3}, "N 2p": {"electrons_per_atom": 4.4, "centre_eV": -1.52, "lower_mark_eV": -3.2, "upper_mark_eV": -0.3}, "F 2p": {"electrons_per_atom": 5.8, "centre_eV": -5.52, "lower_mark_eV": -6.0, "upper_mark_eV": -5.0}}, "shares_within_0.3_eV_of_the_valence_band_top_percent": {"N 2p": 85, "Sr 4d": 10, "Ta 5d": 1, "the rest": 4}, "shares_within_0.3_eV_of_the_conduction_band_bottom_percent": {"Sr 4d": 44, "Ta 5d": 30, "N 2p": 13, "F 2p": 1, "the rest": 13}, "shares_of_the_highest_filled_state_percent": {"N 2p": 89, "Sr 4d": 5, "Ta 5d": 1, "the rest": 4}, "shares_of_the_lowest_empty_state_percent": {"Sr 4d": 53, "Ta 5d": 27, "N 2p": 13, "the rest": 7}}, "structure": {"cell": {"a": 5.626, "b": 15.869, "c": 10.747}, "sites": [["Li", "8c", 0.2064, 0.0219, 0.1657], ["Sr", "8c", 0.2047, 0.0854, 0.4497], ["Sr", "8c", 0.2184, 0.2149, 0.1311], ["Ta", "8c", 0.1642, 0.1339, 0.8447], ["N", "8c", 0.1778, 0.611, 0.6805], ["N", "8c", 0.1906, 0.249, 0.3818], ["N", "8c", 0.2488, 0.5754, 0.994], ["F", "8c", 0.0431, 0.5825, 0.2552]], "relaxed_in": "r²SCAN", "starting_structure": "a calculated one from the Materials Project"}, "ground_state": {"method": "r²SCAN", "program": "our DFT code", "energy_above_hull_meV_per_atom": 0, "magnetic_order": "none"}, "run_times": {"this_property": ["Our DFT code, r²SCAN single point with density of states, 2 runs (64 atoms, 45 k-points, 240-point k-mesh for the density of states): 5.6 to 5.7 min each on 16 vCPUs (AMD EPYC).", "Of these, the runs added for the analysis of the shells (methods run: r²SCAN) used 89 vCPU-minutes.", "Of these, the runs added for the analysis of the band edges (methods run: r²SCAN) used 91 vCPU-minutes.", "A calculation may also rest on runs that weren't added for it."]}}